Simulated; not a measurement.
{"formula": "NbCrSi", "space_group": "P-62m", "property": "magnetic ground state among collinear orders", "method": {"name": "r²SCAN", "program": "dft", "known_error": "On metals of V to Ni other than oxides and halides in our tests, it told rightly whether a magnet has a net moment or is an antiferromagnet in 82 of 96, made strong magnets' net moments 14% too large on average, and gave moments to 13 of 22 that have no magnetic order. Its competing phases and elements may have used one too. Put on one zero, their energies agreed within 0.13 meV per atom in nine of ten, but about one magnetic run in fifty ended in another state."}, "notes": ["The moments are spins alone, and a site's is that within a sphere whose radius is about 0.4 of its atom's shortest bond.", "A label such as Si1 counts that element's sites, in the structure's order.", "The polarisation is averaged over about 0.1 eV.", "Moments that are too large can reverse the polarisation's sign, as they do in iron.", "r²SCAN puts the magnetic metals Cr, Fe and Co too low in energy beside many of their compounds, so one that has been made can seem unstable, most of all where that element is among its competing phases.", "In our tests r²SCAN made most magnetic metals' net moments too large, a few by over half. A weak moment can be several times too large, and even a large one may not be real."], "caution": "Some of these results are doubtful; see the notes after them.", "structure": {"cell": {"a": 6.467, "c": 3.647}, "sites": [["Nb", "3f", 0.4158, 0, 0], ["Cr", "3g", 0.7553, 0, 0.5], ["Si", "1a", 0, 0, 0], ["Si", "2d", "1/3", "2/3", 0.5]], "relaxed_in": "r²SCAN", "starting_structure": "a calculated one from the Materials Project"}, "values": {"magnetic_order": "ferromagnetic", "kind_of_order_is_decided_in_this_method": true, "net_moment_μB_per_formula_unit": 2.19, "magnetisation_T": 0.58, "site_moments_μB": {"Nb": -0.31, "Cr": 2.36, "Si1": -0.06}, "spin_polarisation_at_fermi_level_percent": 28, "list_of_orders": [{"order": "parallel spins", "energy_meV_per_magnetic_atom": 0}, {"order": "spins opposed in none of the Cr–Cr pairs at 2.74 Å, all at 3.65 Å and 2/3 at 4.32 Å", "energy_meV_per_magnetic_atom": 79}, {"order": "spins opposed in 2/3 of the Cr–Cr pairs at 2.74 Å, none at 3.65 Å and 2/3 at 4.32 Å", "energy_meV_per_magnetic_atom": 80}, {"order": "spins opposed in none of the Cr–Cr pairs at 2.74 Å, none at 3.65 Å and 2/3 at 4.32 Å", "energy_meV_per_magnetic_atom": 100}]}, "ground_state": {"method": "r²SCAN", "program": "dft", "energy_above_hull_meV_per_atom": 29}, "notes_on_the_results": {"notes": ["By their coarse meshes of k-points, the list's energies can be several meV off.", "The crystal lies 29 meV per atom above another structure of this formula, one from our own calculations in space group Pnma.", "The opposed moments on Nb are too small to count in the order's name, and over 0.5 μB they would make it ferrimagnetic.", "This is the lowest state found from 27 collinear starts. The list's distances and energies, per Cr, are from rougher runs with fewer k-points, on one structure close to the final one. With the two compared states relaxed and with the full k-points, the best other state of this shape lies 44 meV per Cr higher. One opposed order ends in a cell of another shape, which differs from this one by a strain of up to 8%, and lies 40 meV per Cr above this state. That isn't a coupling of the spins. The list leaves out further states, from +115 up.", "The best other state has relaxed into a structure that differs from the ground state's by a strain of up to 4.4% and shifts of up to 0.05 Å. A start with parallel spins that is relaxed from there reaches no clearly lower form."]}}